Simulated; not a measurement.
{"material": "Ni(111) on HfO₂(100) (polar orthorhombic hafnia structure)", "family": "metal films on oxides and halides", "design": {"metal": "Ni(111)", "substrate": "o-HfO2(100)"}, "interface": "Ni(111) on HfO₂(100) (polar orthorhombic hafnia structure)", "metal_structure": "fcc", "model": "A clean film on a clean face, at 0 K. It is strained to a common cell with at least six of its atoms to a layer, and never to a smaller one or a multiple of that, even where the two lattices match, so it usually meets the face at many different sites. The work of adhesion is the work to part them, or twice the metal's surface energy if that is less. The contact angle follows from it by the Young–Dupré equation.", "method": "r²SCAN+rVV10 with PAW at 450 eV, in the DFT code. The learned potential PET-MAD searched for the face's reconstruction and the film's placing, and DFT relaxed the lowest that it found, with the ceramic's lower half held and the film's outer layers rigid. There is no dipole correction. Each material's crystal and surface energy, and an insulator's band edges, were calculated once beforehand, and aren't among this design's timed runs.", "check_against_measurements": {"summary": "The work of adhesion was compared with published wetting, mostly read at second hand (Harding 1970, Ogino 1973, Li 1992, Gladkikh 2015, and others). Nearly all is of liquid drops, whose works were divided by 0.78, the median ratio of the liquids' measured tensions to the calculated surface energies. On 46 pairs, changes were 0.73 J/m² off, against 0.84 for predicting none, but changes of substrate alone were no better than predicting none, and Fe, Co and Ni on silica came out about 1 J/m² too low. So the least change is supported only for a change of metal. A single contact angle, fitted to all pairs, does better, at 0.60. Pairs that reacted in the laboratory were left out, though some are allowed here, such as Ti on MgO. The angle was not scored, and the height and the barrier are unchecked. Three pairs that were found later, on Y₂O₃ and BaTiO₃, were missed by 0.4 to 0.6 J/m², and leave those figures nearly as they are. Only 16 of the listed crystals were compared, so the rest are unchecked, as are films of Sb, Bi and compounds.", "properties": {"work of adhesion": {"bar": "missed, with an error in a change of 0.73 J/m² where at most 0.45 was allowed, and 73% of signs right where 80% were needed", "least_change_taken_as_resolved": "0.8 J/m²"}}, "failed": {"a work of adhesion's change between two substrates": "an error in a change of 0.68 J/m², against a bar of 0.45 and 0.60 for predicting no change"}}, "warnings": ["The pair was screened for reactions by a potential with no spin, which can miss this metal's."], "work_of_adhesion_J_per_m2": 1.42, "work_to_part_J_per_m2": 1.42, "work_to_part_before_sides_relax_J_per_m2": 1.79, "work_to_part_by_PET_MAD_J_per_m2": 1.12, "given_back_as_sides_relax_J_per_m2": {"film": 0.1, "ceramic": 0.26}, "contact_angle_degrees": 115, "metal_surface_energy_J_per_m2": 2.47, "ceramic_surface_energy_mean_of_both_faces_J_per_m2": 1.98, "first_layer_above_highest_ceramic_atom_angstrom": 1.64, "first_layer_to_nearest_ceramic_atom": {"Ni–O": {"least_angstrom": 1.89, "mean_angstrom": 2.33, "film_atoms": 15, "film_atoms_near_the_least": 8, "near_means_within_angstrom": 0.35}, "Ni–Hf": {"least_angstrom": 2.72, "mean_angstrom": 3.05, "film_atoms": 15, "film_atoms_near_the_least": 8, "near_means_within_angstrom": 0.35}}, "in_the_top_angstrom_of_a_cell_of_the_bare_face": "2 O and 1 Hf", "area_angstrom2": 75.9, "film_principal_strains": [0.0058, -0.0325], "angle_as_laid_between_film_shortest_in_plane_bond_and_face_shortest_repeat_degrees": 15.9, "k_mesh": [4, 3, 1], "electron_barrier_with_HSE06_edges_eV": 2.15, "ceramic_HSE06_gap_on_its_mesh_eV": 6.14, "barrier_range_over_the_middle_atoms_eV": 0.29, "barrier_definition": "The bulk's HSE06 conduction edge, lined up on the electrostatic potential at the slab's middle atoms, less the slab's r²SCAN+rVV10 Fermi level. The range is the span of those atoms' line-ups. That span is between single sites of a thin, relaxed slab, and isn't the mean's error. In 173 test designs the innermost atoms alone moved the mean by at most about 0.25 eV.", "bulk_HSE06_and_r2SCAN_edges_seconds_on_16_CPUs": 103, "crystals": ["HfO₂ is indexed in Pca21, with a = 5.230 Å, b = 5.018 Å, c = 5.045 Å, as DFT relaxed it. It started from the Materials Project's entry mp-685097, which PET-MAD relaxed first."], "structure_relaxed_by_PET_MAD": {"cell_angstrom": [[5.018, 5.045, 0.0], [-10.036, 5.045, 0.0], [0.0, 0.0, 28.681]], "elements": ["O", "O", "O", "O", "O", "O", "Hf", "Hf", "Hf", "Hf", "Hf", "Hf", "O", "O", "O", "O", "O", "O", "O", "O", "O", "O", "O", "O", "Hf", "Hf", "Hf", "Hf", "Hf", "Hf", "O", "O", "O", "O", "O", "O", "O", "O", "O", "O", "O", "O", "Hf", "Hf", "Hf", "Hf", "Hf", "Hf", "O", "O", "O", "O", "O", "O", "O", "O", "O", "O", "O", "O", "Hf", "Hf", "Hf", "Hf", "Hf", "Hf", "O", "O", "O", "O", "O", "O", "Ni", "Ni", "Ni", "Ni", "Ni", "Ni", "Ni", "Ni", "Ni", "Ni", "Ni", "Ni", "Ni", "Ni", "Ni", "Ni", "Ni", "Ni", "Ni", "Ni", "Ni", "Ni", "Ni", "Ni", "Ni", "Ni", "Ni", "Ni", "Ni", "Ni", "Ni", "Ni", "Ni", "Ni", "Ni", "Ni", "Ni", "Ni", "Ni", "Ni", "Ni", "Ni", "Ni", "Ni", "Ni", "Ni", "Ni", "Ni", "Ni", "Ni", "Ni", "Ni", "Ni", "Ni", "Ni", "Ni", "Ni", "Ni", "Ni", "Ni"], "positions_angstrom": [[0.029, 6.309, 5.5], [-4.989, 6.309, 5.5], [0.029, 1.264, 5.5], [-7.564, 3.974, 5.725], [2.472, 3.974, 5.725], [-2.546, 3.974, 5.725], [-3.812, 7.586, 6.446], [1.206, 2.541, 6.446], [-3.812, 2.541, 6.446], [-6.225, 5.145, 6.627], [3.811, 5.145, 6.627], [-1.207, 5.145, 6.627], [-2.273, 6.712, 7.285], [-7.291, 6.712, 7.285], [-2.273, 1.667, 7.285], [-4.897, 8.863, 7.59], [0.121, 3.818, 7.59], [-4.897, 3.818, 7.59], [-4.887, 6.352, 8.073], [0.131, 1.307, 8.073], [0.131, 6.352, 8.073], [-7.247, 4.288, 8.456], [2.789, 4.288, 8.456], [-2.229, 4.288, 8.456], [-1.204, 7.609, 9.026], [-6.222, 7.609, 9.026], [-1.204, 2.564, 9.026], [-8.882, 5.08, 9.335], [1.154, 5.08, 9.335], [-3.864, 5.08, 9.335], [-2.871, 6.874, 9.875], [-7.889, 6.874, 9.875], [-2.871, 1.83, 9.875], [-5.222, 3.781, 10.414], [-5.222, 8.826, 10.414], [-0.204, 3.781, 10.414], [-0.204, 6.303, 10.576], [-5.222, 6.303, 10.576], [-0.204, 1.258, 10.576], [-7.862, 4.312, 11.1], [2.156, 4.325, 11.12], [-2.859, 4.32, 11.138], [-3.858, 7.59, 11.617], [1.15, 2.55, 11.619], [-3.867, 2.542, 11.625], [-6.194, 5.051, 11.944], [3.829, 5.08, 11.943], [-1.187, 5.068, 11.953], [-2.231, 6.788, 12.559], [-7.275, 6.778, 12.536], [-2.229, 1.784, 12.562], [-4.894, 8.847, 12.912], [0.098, 3.768, 12.962], [-4.868, 3.776, 12.971], [-4.887, 6.298, 13.333], [0.106, 1.243, 13.418], [0.111, 6.277, 13.37], [-7.245, 4.224, 13.696], [2.757, 4.242, 13.718], [-2.193, 4.286, 13.851], [-1.211, 7.626, 14.29], [-6.234, 7.633, 14.226], [-1.274, 2.539, 14.337], [-8.815, 5.035, 14.582], [1.132, 4.969, 14.572], [-3.813, 5.118, 14.624], [-2.8, 6.798, 15.209], [-7.496, 6.481, 15.245], [-2.748, 1.495, 15.218], [-5.055, 3.777, 15.539], [-4.958, 8.656, 15.404], [0.234, 3.374, 15.501], [-2.856, 7.404, 17.028], [-1.212, 9.147, 17.1], [-3.558, 9.85, 17.258], [-5.882, 10.529, 17.238], [-8.199, 11.204, 17.031], [-0.541, 6.754, 17.173], [0.44, 10.865, 17.232], [-1.925, 11.523, 17.056], [-4.254, 12.214, 17.102], [-6.597, 12.886, 17.268], [1.1, 8.492, 17.133], [-5.216, 8.186, 17.168], [-7.559, 8.858, 17.26], [-4.901, 14.542, 17.108], [2.796, 10.142, 17.219], [-1.919, 6.494, 19.179], [-0.254, 8.169, 19.184], [-2.563, 8.818, 19.125], [-4.927, 9.522, 19.22], [-7.279, 10.215, 19.189], [-9.59, 10.846, 19.116], [1.415, 9.855, 19.195], [-0.948, 10.538, 19.155], [-3.266, 11.23, 19.161], [-5.59, 11.88, 19.199], [-7.97, 12.562, 19.164], [-4.252, 7.175, 19.171], [-1.563, 12.869, 19.161], [-3.923, 13.56, 19.194], [-6.266, 14.242, 19.208], [-0.947, 5.508, 21.18], [0.726, 7.19, 21.18], [-1.616, 7.862, 21.18], [-3.958, 8.535, 21.18], [-6.3, 9.208, 21.18], [-8.641, 9.88, 21.18], [2.398, 8.871, 21.18], [0.056, 9.544, 21.18], [-2.285, 10.216, 21.18], [-4.627, 10.889, 21.18], [-6.969, 11.562, 21.18], [1.729, 11.226, 21.18], [-0.612, 11.898, 21.18], [-2.954, 12.571, 21.18], [-5.296, 13.243, 21.18], [-2.954, 7.526, 23.181], [-1.282, 9.208, 23.181], [-3.623, 9.88, 23.181], [-5.965, 10.553, 23.181], [-8.307, 11.226, 23.181], [-0.612, 6.853, 23.181], [0.391, 10.889, 23.181], [-1.951, 11.562, 23.181], [-4.292, 12.234, 23.181], [-6.634, 12.907, 23.181], [1.06, 8.535, 23.181], [-5.296, 8.199, 23.181], [-7.638, 8.871, 23.181], [-4.961, 14.589, 23.181], [2.733, 10.216, 23.181]]}, "structure_relaxed_by_DFT": {"cell_angstrom": [[5.018, 5.045, 0.0], [-10.036, 5.045, 0.0], [0.0, 0.0, 28.681]], "elements": ["O", "O", "O", "O", "O", "O", "Hf", "Hf", "Hf", "Hf", "Hf", "Hf", "O", "O", "O", "O", "O", "O", "O", "O", "O", "O", "O", "O", "Hf", "Hf", "Hf", "Hf", "Hf", "Hf", "O", "O", "O", "O", "O", "O", "O", "O", "O", "O", "O", "O", "Hf", "Hf", "Hf", "Hf", "Hf", "Hf", "O", "O", "O", "O", "O", "O", "O", "O", "O", "O", "O", "O", "Hf", "Hf", "Hf", "Hf", "Hf", "Hf", "O", "O", "O", "O", "O", "O", "Ni", "Ni", "Ni", "Ni", "Ni", "Ni", "Ni", "Ni", "Ni", "Ni", "Ni", "Ni", "Ni", "Ni", "Ni", "Ni", "Ni", "Ni", "Ni", "Ni", "Ni", "Ni", "Ni", "Ni", "Ni", "Ni", "Ni", "Ni", "Ni", "Ni", "Ni", "Ni", "Ni", "Ni", "Ni", "Ni", "Ni", "Ni", "Ni", "Ni", "Ni", "Ni", "Ni", "Ni", "Ni", "Ni", "Ni", "Ni", "Ni", "Ni", "Ni", "Ni", "Ni", "Ni", "Ni", "Ni", "Ni", "Ni", "Ni", "Ni"], "positions_angstrom": [[0.029, 6.309, 5.5], [-4.989, 6.309, 5.5], [0.029, 1.264, 5.5], [-7.564, 3.974, 5.725], [2.472, 3.974, 5.725], [-2.546, 3.974, 5.725], [-3.812, 7.586, 6.446], [1.206, 2.541, 6.446], [-3.812, 2.541, 6.446], [-6.225, 5.145, 6.627], [3.811, 5.145, 6.627], [-1.207, 5.145, 6.627], [-2.273, 6.712, 7.285], [-7.291, 6.712, 7.285], [-2.273, 1.667, 7.285], [-4.897, 8.863, 7.59], [0.121, 3.818, 7.59], [-4.897, 3.818, 7.59], [-4.887, 6.352, 8.073], [0.131, 1.307, 8.073], [0.131, 6.352, 8.073], [-7.247, 4.288, 8.456], [2.789, 4.288, 8.456], [-2.229, 4.288, 8.456], [-1.204, 7.609, 9.026], [-6.222, 7.609, 9.026], [-1.204, 2.564, 9.026], [-8.882, 5.08, 9.335], [1.154, 5.08, 9.335], [-3.864, 5.08, 9.335], [-2.871, 6.874, 9.875], [-7.889, 6.874, 9.875], [-2.871, 1.83, 9.875], [-5.222, 3.781, 10.414], [-5.222, 8.826, 10.414], [-0.204, 3.781, 10.414], [-0.204, 6.303, 10.576], [-5.222, 6.303, 10.576], [-0.204, 1.258, 10.576], [-7.867, 4.329, 11.084], [2.149, 4.343, 11.104], [-2.866, 4.336, 11.121], [-3.857, 7.589, 11.64], [1.145, 2.548, 11.647], [-3.876, 2.54, 11.652], [-6.198, 5.057, 11.967], [3.822, 5.09, 11.96], [-1.195, 5.076, 11.967], [-2.202, 6.823, 12.518], [-7.247, 6.816, 12.502], [-2.204, 1.822, 12.53], [-4.867, 8.874, 12.894], [0.119, 3.795, 12.947], [-4.84, 3.799, 12.963], [-4.879, 6.317, 13.312], [0.12, 1.27, 13.392], [0.128, 6.301, 13.344], [-7.218, 4.253, 13.692], [2.773, 4.262, 13.703], [-2.159, 4.324, 13.837], [-1.186, 7.643, 14.317], [-6.196, 7.664, 14.231], [-1.256, 2.566, 14.347], [-8.791, 5.07, 14.576], [1.145, 4.99, 14.559], [-3.782, 5.151, 14.618], [-2.864, 6.894, 15.098], [-7.508, 6.54, 15.18], [-2.764, 1.532, 15.152], [-5.061, 3.841, 15.506], [-4.992, 8.755, 15.388], [0.279, 3.369, 15.466], [-2.881, 7.436, 16.987], [-1.242, 9.155, 17.098], [-3.562, 9.848, 17.272], [-5.899, 10.531, 17.222], [-8.218, 11.219, 17.021], [-0.559, 6.752, 17.156], [0.428, 10.875, 17.245], [-1.931, 11.534, 17.04], [-4.268, 12.214, 17.053], [-6.607, 12.894, 17.266], [1.088, 8.504, 17.121], [-5.243, 8.18, 17.167], [-7.568, 8.864, 17.256], [-4.912, 14.568, 17.106], [2.768, 10.16, 17.198], [-1.926, 6.5, 19.164], [-0.264, 8.171, 19.168], [-2.577, 8.827, 19.135], [-4.938, 9.528, 19.217], [-7.284, 10.212, 19.178], [-9.603, 10.86, 19.113], [1.413, 9.864, 19.189], [-0.949, 10.541, 19.157], [-3.281, 11.23, 19.153], [-5.604, 11.885, 19.19], [-7.968, 12.568, 19.165], [-4.265, 7.176, 19.171], [-1.59, 12.879, 19.163], [-3.938, 13.564, 19.179], [-6.275, 14.247, 19.206], [-0.948, 5.51, 21.188], [0.724, 7.191, 21.188], [-1.617, 7.864, 21.188], [-3.959, 8.536, 21.188], [-6.301, 9.209, 21.188], [-8.642, 9.882, 21.188], [2.397, 8.873, 21.188], [0.055, 9.545, 21.188], [-2.286, 10.218, 21.188], [-4.628, 10.891, 21.188], [-6.97, 11.563, 21.188], [1.728, 11.227, 21.188], [-0.614, 11.9, 21.188], [-2.955, 12.572, 21.188], [-5.297, 13.245, 21.188], [-2.955, 7.528, 23.19], [-1.283, 9.209, 23.19], [-3.624, 9.882, 23.19], [-5.966, 10.554, 23.19], [-8.308, 11.227, 23.19], [-0.614, 6.855, 23.19], [0.39, 10.891, 23.19], [-1.952, 11.563, 23.19], [-4.293, 12.236, 23.19], [-6.635, 12.909, 23.19], [1.059, 8.536, 23.19], [-5.297, 8.2, 23.19], [-7.639, 8.873, 23.19], [-4.962, 14.59, 23.19], [2.732, 10.218, 23.19]]}, "run_times": ["search of a film's placings with PET-MAD (132 atoms): 136 s on 16 vCPUs (AMD EPYC).", "r²SCAN+rVV10 relaxation of a slab (132 atoms): 822 s on 60 vCPUs (Intel Xeon).", "r²SCAN+rVV10 relaxation of a slab, 4 runs (60 to 72 atoms): 65 to 530 s each on 16 vCPUs (AMD EPYC, Intel Xeon).", "r²SCAN+rVV10 levels of a slab (132 atoms): 343 s on 60 vCPUs (AMD EPYC)."]}